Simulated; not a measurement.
{"formula": "TaWC", "space_group": "P3m1", "property": "optical response and colour of a metal", "method": {"name": "r²SCAN", "program": "dft", "known_error": "In our tests on 21 metals, its reflectance near 633 nm missed the measured one by 4 percentage points in the median, but by 19 to 28 in copper, TiN and AuAl₂, and in an earlier test by 38 in VN."}, "notes": ["The spectrum is that of independent particles, without local fields or spin–orbit coupling. The free electrons' damping isn't calculated, but taken as 0.1 eV. The transitions between bands are smeared by 0.1 eV, and their lifetimes, which would smooth peaks and dips, are left out.", "A reflectance is a flat surface's at normal incidence, and the colour is that of its mirror reflection in daylight. They and ε are means over polarisations. The film is free-standing and has that mean ε, and the sunlight is AM1.5G. The sphere is far smaller than the wavelength, and a value for a range is a mean over photon energy.", "The lowest plasmon is taken as the first energy at which ε₁ rises through zero with an ε₂ under 2, or under 5 if that zero is sharp. The strongest peak of energy loss can lie far higher. Over 8 eV ε₁ often grazes zero, so the plasmon can be many eV wide, and another zero could have counted. Its energy hasn't been tested against measurement."], "values": {"unscreened_plasma_energy_of_free_electrons_eV": 5.85, "least_unscreened_plasma_energy_over_polarisations_eV": 5.61, "polarisation_of_plasmon_and_onset": "along c", "lowest_plasmon_eV": 23.73, "interband_onset_eV": null, "reflectance_percent": {"450 nm": 47, "550 nm": 51, "633 nm": 53, "650 nm": 53}, "permittivity_at_633_nm": {"ε1": 2.1, "ε2": 21}, "interband_ε2": {"0.5 eV": 14, "0.75 eV": 17, "1 eV": 28, "1.25 eV": 30, "1.5 eV": 32, "2 eV": 21, "3 eV": 17, "5 eV": 13}, "colour_CIELAB": {"L*": 77, "a*": 1, "b*": 4, "C*": 4}, "sunlight_absorbed_by_an_opaque_piece_percent": 42, "daylight_through_a_10_nm_film_percent": 23, "width_of_hyperbolic_range_eV": 0.0, "absorption_of_a_small_sphere_in_water_um2_per_um3": {"400 to 700 nm": 13, "700 to 1350 nm": 4.6}, "mean_interband_ε2_from_800_to_2500_nm": 25}, "structure": {"cell": {"a": 3.088, "c": 4.757}, "sites": [["Ta", "1a", 0, 0, 0], ["W", "1b", "1/3", "2/3", 0.4947], ["C", "1c", "2/3", "1/3", 0.739]], "relaxed_in": "r²SCAN", "starting_structure": "a calculated one from the Alexandria database"}, "ground_state": {"method": "r²SCAN", "program": "dft", "energy_above_hull_meV_per_atom": 98, "magnetic_order": "none"}, "notes_on_the_results": {"notes": ["The free electrons' plasma energy is 5.85 eV (5.6 across c and 6.3 along c). The plasmon is given for light polarised along c, where the crystal conducts best. That polarisation's ε₁ first rises through zero at 0.97 eV, but with an ε₂ of 32 that is too damped to count as a plasmon. The lowest zero that is sharp, or has little loss, is the plasmon at 23.73 eV.", "Up to 8 eV, the mean ε₂ of the transitions between bands has a local peak of 32 at 1.5 eV. For light polarised along c, the ε₂ of the transitions between bands is already over 1 at 0.3 eV, the lowest energy that is looked at, so no onset is given. A clear window, in which it stays under 1 just above the plasmon, is looked for only where the plasmon lies under 5 eV.", "At 633 nm, by axis, ε is 3.4 + 23i across c and −0.63 + 17i along c.", "The absorption of a small sphere of it in water has no strong, clear peak between 0.5 and 5 eV, but rises to 38 μm² per μm³ by 5 eV. The sphere's plasmon needs ε₁ near −3.5 and a small ε₂.", "From 4.66 eV to 7.21 eV, ε₁ is negative for one polarisation and positive for another, and that is the widest of several such stretches. But to count as hyperbolic it has to be larger in size than ε₂ in both, and no such range is 0.05 eV wide. Within that stretch it comes nearest at 6.26 eV, where ε is −2.5 + 8.7i across c and 2.5 + 8.6i along c."]}, "run_times": {"this_property": ["r²SCAN single point with independent-particle optics (3 atoms, 1,728 k-points, 42 bands, k·p interpolation between the k-points): 33 s on 4 vCPUs (AMD EPYC)."]}}